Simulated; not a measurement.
{"formula": "Ca4Bi2O", "space_group": "I4/mmm", "property": "phonon spectrum", "method": {"name": "harmonic phonons by finite displacements in r²SCAN+rVV10", "program": "The DFT code for the forces and phonopy 4.13 for the interpolation, with our own scripts for the force constants and sums", "known_error": "In our tests of r²SCAN on insulators without moments, the highest optical frequency at Γ, without any longitudinal shift, was typically 1.3% from the measured one (91 crystals) and the entropy at 298 K 1.2% (62), with nine in ten within about 6 and 4%, but one soft polar mode was 30% too low."}, "notes": ["The force constants are from frozen waves at 10 distinct wavevectors, on a superlattice that is at least 13 Å across.", "The LO–TO splitting is from Born charges and ε∞ found by perturbation theory with r²SCAN.", "The optical frequencies at Γ are without the shift of the longitudinal modes.", "The sums over the modes are given whether or not the crystal survives to each temperature, and leave out anharmonicity and thermal expansion.", "An instability between the calculated wavevectors could be missed, as could a weak one to a uniform strain.", "The Debye temperature is that of a Debye spectrum with the same mean frequency, and can lie far from the usual one, which rests on the sound waves.", "The dispersion's lines are in the reciprocal axes of the conventional cell, and run from Γ up to the wave that doubles the primitive cell. A point with * is interpolated, which is least sure for the lowest branches, and can make a real mode imaginary. At ζ = 0 the longitudinal modes have their shift for that direction.", "Wavevectors q are in the reciprocal axes of the conventional cell.", "The vibrations are calculated without spin–orbit coupling, which can shift them with such heavy atoms.", "The remaining notes are on the crystal's structure and ground state.", "Without spin–orbit coupling, the gap in r²SCAN+rVV10 of a compound of Pb, Bi or Po can be far wider than the real one, as it is in PbTe and Bi₂Te₃.", "With spin–orbit coupling a gap in r²SCAN+rVV10 is usually too narrow, so it needn't be nearer the real one than the gap without."], "values": {"has_imaginary_modes": false, "highest_frequency_cm-1": 410, "optical_frequencies_at_gamma_cm-1": [63, 63, 71, 92, 124, 124, 145, 148, 148, 150, 150, 162, 163, 246, 246, 303, 328, 328], "highest_longitudinal_frequency_at_gamma_cm-1": 374, "frequencies_at_zone_boundary_cm-1": {"q = (1/2, 0, 1/2)": [28, 67, 68, 72, 78, 86, 105, 119, 122, 138, 148, 149, 165, 193, 204, 207, 227, 239, 270, 331, 410], "q = (0, 0, 1)": [32, 32, 58, 58, 63, 75, 126, 128, 128, 143, 143, 145, 152, 152, 162, 186, 247, 247, 326, 329, 329], "q = (1/2, 1/2, 0)": [69, 71, 71, 73, 75, 76, 105, 113, 114, 121, 141, 141, 152, 165, 195, 198, 216, 265, 327, 385, 387]}, "dispersion_cm-1": {"(ζ, 0, 0)": {"ζ = 0": [0, 0, 0, 63, 63, 71, 92, 124, 143, 145, 148, 150, 150, 156, 162, 163, 246, 252, 303, 328, 374], "ζ = 1/4*": [32, 41, 46, 65, 68, 87, 95, 122, 137, 139, 145, 148, 163, 163, 182, 187, 232, 261, 278, 329, 393], "ζ = 1/2": [27, 67, 72, 72, 77, 86, 99, 122, 131, 135, 138, 150, 169, 193, 205, 207, 225, 241, 270, 331, 410], "ζ = 3/4*": [29, 52, 61, 64, 78, 81, 106, 129, 133, 134, 137, 151, 160, 164, 191, 195, 233, 256, 280, 329, 382], "ζ = 1": [32, 32, 58, 58, 63, 75, 126, 128, 128, 143, 143, 145, 152, 152, 162, 186, 247, 247, 326, 329, 329]}, "(ζ, ζ, 0)": {"ζ = 0": [0, 0, 0, 63, 63, 71, 92, 124, 143, 145, 148, 150, 150, 156, 162, 163, 246, 252, 303, 328, 374], "ζ = 1/8*": [26, 31, 45, 51, 66, 88, 89, 127, 141, 141, 146, 147, 153, 156, 173, 178, 236, 261, 288, 336, 377], "ζ = 1/4": [45, 53, 53, 71, 78, 84, 99, 131, 132, 133, 140, 141, 153, 170, 186, 208, 220, 257, 283, 356, 383], "ζ = 3/8*": [62, 65, 71, 74, 78, 79, 100, 119, 124, 126, 139, 140, 152, 177, 186, 195, 229, 255, 311, 377, 387], "ζ = 1/2": [69, 71, 71, 73, 75, 76, 105, 113, 114, 121, 141, 141, 152, 165, 195, 198, 216, 265, 327, 385, 387]}, "(0, 0, ζ)": {"ζ = 0": [0, 0, 0, 63, 63, 92, 122, 124, 124, 148, 148, 150, 150, 162, 163, 177, 246, 246, 328, 328, 328], "ζ = 1/4*": [11, 11, 21, 62, 62, 90, 123, 124, 124, 147, 147, 151, 151, 159, 162, 179, 246, 246, 327, 328, 328], "ζ = 1/2": [22, 22, 40, 61, 61, 86, 125, 125, 125, 145, 145, 151, 151, 153, 162, 183, 246, 246, 327, 329, 329], "ζ = 3/4*": [29, 29, 55, 59, 59, 80, 126, 127, 127, 143, 143, 147, 152, 152, 162, 185, 247, 247, 326, 329, 329], "ζ = 1": [32, 32, 58, 58, 63, 75, 126, 128, 128, 143, 143, 145, 152, 152, 162, 186, 247, 247, 326, 329, 329]}}, "density_of_states": {"bin_width_cm-1": 25, "percent_of_modes": [0, 5, 15, 9, 9, 17, 10, 7, 6, 5, 4, 2, 1, 3, 2, 4, 1]}, "mean_frequency_cm-1": 161, "mean_frequency_by_element_cm-1": {"Ca": 172, "Bi": 76, "O": 291}, "debye_temperature_of_the_mean_frequency_K": 309, "widest_gap_cm-1": 0, "zero_point_energy_meV_per_atom": 30.0, "vibrational_free_energy_meV_per_atom": {"50 K": 29, "100 K": 24, "200 K": 2, "298 K": -30, "600 K": -173, "1000 K": -422}, "vibrational_entropy_J_per_K_mol_atoms": {"50 K": 5.1, "100 K": 13.8, "200 K": 27.3, "298 K": 36.3, "600 K": 53.2, "1000 K": 65.8}, "isochoric_heat_capacity_J_per_K_mol_atoms": {"50 K": 8.8, "100 K": 16.4, "200 K": 21.8, "298 K": 23.4, "600 K": 24.5, "1000 K": 24.8}, "isochoric_specific_heat_at_298_K_J_per_g_K": 0.276, "mean_on_site_force_constant_N_per_m": {"Ca": 79, "Bi": 81, "O": 91}, "rms_displacement_along_one_axis_at_298_K_Å": {"Ca": 0.108, "Bi": 0.096, "O": 0.168}, "rms_displacement_along_one_axis_at_0_K_Å": {"Ca": 0.054, "Bi": 0.035, "O": 0.074}, "rms_displacement_by_axis_at_298_K_Å": {"Ca": {"c": 0.126, "perpendicular to c": 0.099}, "Bi": {"c": 0.092, "perpendicular to c": 0.098}, "O": {"c": 0.267, "perpendicular to c": 0.082}}}, "structure": {"cell": {"a": 4.714, "c": 16.432}, "sites": [["Ca", "4c", 0, 0.5, 0], ["Ca", "4e", 0, 0, 0.1632], ["Bi", "4e", 0, 0, 0.3594], ["O", "2a", 0, 0, 0]], "relaxed_in": "r²SCAN+rVV10", "starting_structure": "a calculated one from the Open Quantum Materials Database"}, "ground_state": {"method": "r²SCAN+rVV10", "program": "dft", "energy_above_hull_meV_per_atom": 0, "magnetic_order": "none"}, "notes_on_the_results": {"notes": ["The zone's boundary is listed only where a wave doubles the cell. The softest mode there has 51% of its kinetic energy on Bi, 25% on O and 24% on Ca. O moves furthest.", "The spectrum has no gap wider than 6 cm⁻¹.", "The remaining notes are on the crystal's structure and ground state.", "The crystal's relaxation began in space group I4mm with 7 atoms in the primitive cell, and ended within 0.03 Å of the higher symmetry of space group I4/mmm."]}, "run_times": {"this_property": ["r²SCAN+rVV10 single point (7 atoms, 256 k-points): 15 s on 4 vCPUs (AMD EPYC).", "r²SCAN+rVV10 single point, 48 runs: from 11 s (7 atoms, 256 k-points) to 61 s (28 atoms, 64 k-points) on 16 vCPUs, summing to 26 min.", "r²SCAN DFPT permittivity and Born charges with their ground state (7 atoms, 147 k-points, 1,176-point k-mesh for the density and further k-points of its own for the field's response): 68 s on 16 vCPUs (AMD EPYC).", "phonopy, phonon spectrum and thermal properties from given force constants (7 atoms): 2 s on 4 vCPUs (AMD EPYC).", "phonopy, phonon density of states from given force constants (7 atoms): 2 s on 4 vCPUs (AMD EPYC).", "phonopy, phonon dispersion from given force constants (7 atoms): 2 s on 4 vCPUs (AMD EPYC).", "Together these used 7.3 vCPU-hours."]}}